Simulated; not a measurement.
{"formula": "Al4CO4", "space_group": "Cmc2_1", "property": "point defect", "of": {"defect": "Yb on Al's site", "site": ["Al", "4a", 0, 0.0619, 0]}, "method": {"name": "r²SCAN supercell at one k-point, searched from several starting structures in PBEsol, corrected for its size, and set against HSE06's band edges", "program": "VASP 6.6.1, with our DFT code for the band edges and the permittivity, and pydefect 0.10.1 for the correction", "known_error": "Levels of a 4f shell weren't checked against measurement, but in r²SCAN Eu's lay 1.1 and 2.9 eV nearer the valence band, in two crystals, than an empirical model of spectra puts them; formation energies were 0.5 eV off for Schottky and Frenkel pairs, nearly all in halides, and a like calculation of neutral oxygen vacancies was 0.8 eV off."}, "notes": ["Only the nearest neighbours are listed, so longer bonds may be left out.", "The remaining notes are on the crystal's structure and ground state.", "The gap in r²SCAN is typically 20 to 30% too narrow, by our tests."], "caution": "Some of these results are doubtful; see the notes after them.", "structure": {"cell": {"a": 5.738, "b": 8.539, "c": 9.095}, "sites": [["Al", "4a", 0, 0.0619, 0], ["Al", "4a", 0, 0.3986, 0.0804], ["Al", "8b", 0.2288, 0.3359, 0.7904], ["C", "4a", 0, 0.1952, 0.1747], ["O", "4a", 0, 0.1952, 0.8448], ["O", "4a", 0, 0.4418, 0.7008], ["O", "8b", 0.2449, 0.0652, 0.4661]], "relaxed_in": "r²SCAN", "starting_structure": "a measured one from the Crystallography Open Database"}, "values": {"stable_charges": null, "transition_levels": null, "formation_energy_with_fermi_level_at_valence_band_top_eV": null, "formation_energy_with_fermi_level_in_mid_gap_eV": null}, "ground_state": {"method": "r²SCAN", "program": "our DFT code", "energy_above_hull_meV_per_atom": 0, "magnetic_order": "none"}, "notes_on_the_results": {"notes": ["Charges from +1 to −1 were calculated, in a supercell of 72 atoms whose images lie 10.3 Å apart. There, at one mean-value k-point, away from Γ, VASP relaxed eight defect structures with PBEsol, and then, with r²SCAN, the best at each charge that the defect held. A relaxation stops, often at its first step in the second functional, once it is predicted to gain under 4 meV more in the first or 8 meV in the second, and that gain is counted. One that runs out of steps may have up to 50 meV left. The size correction (after Kumagai and Oba) uses a static permittivity of 5.7 to 6.3 by axis. Of three sites it is on the one that is lowest at a charge of −1, by 0.12 and 0.44 eV in PBEsol. Its other charges were started only there, and on another site its levels may differ.", "The band edges are HSE06's, by our DFT code, 5.2 eV apart. Aligned by the mean electrostatic potential, HSE06's valence-band top lies 0.62 eV below r²SCAN's, and its conduction-band bottom 0.22 eV above r²SCAN's, whose gap is 4.35 eV with the supercell's settings. Unless it is said below, a deep level stays put while those edges move, so its depth changes by that edge's shift.", "The defect's levels aren't settled, since at a charge of +1 a run didn't finish or didn't settle.", "The study goes on without counting those runs of the defect, so none of the numbers below is settled. That leaves no calculated state at a charge of +1, though one there may be stable. It may lie far lower, so any formation energy below may be far too high, and any charge beyond those that were calculated is a guess. As the Fermi level rises through the gap, the defect's charge goes from 0 to −1. (0/−1) lies 4.08 eV above the valence-band top and 1.11 eV below the conduction-band bottom. A missing state could only deepen the acceptor level.", "At a charge of −1, it has 3 O at 2.12 to 2.15 Å and 1 C at 2.34 Å, where Al had 3 O at 1.81 Å and 1 C at 1.96 Å. At a charge of 0, with one unpaired electron and 91% of the atoms' spin on one Yb, it has 3 O at 2.06 to 2.11 Å and 1 C at 2.25 Å, where Al had 3 O at 1.81 Å and 1 C at 1.96 Å.", "Formation energy, not settled: 2.30 eV with the Fermi level in mid-gap (2.30 eV at the valence-band top and 1.20 eV at the conduction-band bottom), under the conditions of growth that favour the defect most, with chemical potentials, counted from the elements at 0 K, of −1.31 eV for Yb and −0.39 eV for Al, in equilibrium with elemental C, solid YbAl₃C₃ (structure by analogy) and solid Yb₂AlO₄ (structure by analogy).", "At a charge of −1 the defect can capture a hole from the valence-band top, which frees 4.08 eV. Its luminescence isn't settled, since its levels aren't, so these numbers are only for information. The atoms then move, by 1.5 amu^½ Å in mass-weighted distance, and give 0.72 eV to phonons, so the emission peaks at 3.36 eV. Of that relaxation, 0.30 eV is the correction for the cell's size, mostly for the ions' polarisation beyond it. The motion and its forces are only those within the cell. By the forces that set off that motion, the phonons' mean energy is 75 meV, and so the Huang–Rhys factor is 9.6. That makes the band 0.55 eV wide at half its height in the cold, and 0.58 eV at 300 K. The two states' parabolas cross 3.9 eV up, which is the classical barrier to capture without light. Any error in HSE06's gap passes into these energies.", "At a charge of +1 at least one starting structure didn't settle, or rearranged the whole cell, and is left out. Where Yb has a partly filled d or f shell, its levels are less sure, since r²SCAN misplaces such a shell. Spin–orbit coupling is left out, though it is strong in the f shell of Yb."]}, "run_times": {"this_property": ["Our DFT code, r²SCAN single point (18 atoms, 48 k-points): 21 s on 4 vCPUs (Intel Xeon).", "Our DFT code, HSE06 single point with band energies (18 atoms, 32 k-points, bands at 2 k-points): 55 s on 16 vCPUs (Intel Xeon).", "Our DFT code, r²SCAN single point with band energies (18 atoms, 108 k-points, bands at 4 k-points): 9 s on 4 vCPUs (AMD EPYC).", "Our DFT code, r²SCAN DFPT Γ-point phonons, permittivity and Born charges with their ground state (18 atoms, 48 k-points, further k-points of its own for the field's response): 18 s on 16 vCPUs (AMD EPYC).", "pydefect, finite-size charge corrections, 5 runs: 2 to 3 s each on 4 vCPUs (AMD EPYC), summing to 13 s.", "Its runs, timed or not, include those on the perfect crystal, and any on an element, but not those behind its hull of competing phases."]}}